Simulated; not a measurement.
{"formula": "SrAu4Sn12", "space_group": "Im-3", "property": "relaxed structure and formation energy", "method": {"name": "r²SCAN", "program": "our DFT code", "known_error": "On alloys and other crystals with few anions or none in our tests, it missed measured formation enthalpies by 0.05 eV per atom and volumes by 1.5% on average. Its competing phases and elements may have used any of our builds. Put on one zero, their energies agreed within 0.13 meV per atom in nine of ten, but about one magnetic run in fifty ended in another state."}, "notes": ["A learned potential took the relaxation's first steps, and DFT finished it. No distortion of lower symmetry was looked for, except any that an order of spins or orbitals brings, so the crystal may be unstable against one.", "The values with spin–orbit coupling rest on a further run, with no atom moved. All the others leave it out. In our tests on six compounds, our DFT code and VASP differed by 0.01 eV per atom on average in the coupling's effect on the formation energy.", "The hull is built from a list of measured and predicted phases of these elements, in the same method. Most of those were relaxed by a learned potential and then loosely by DFT, which in a few left the potential's cell as it was.", "In our tests the cohesive energies of 22 transition metals missed by 0.4 eV per atom on average, and a compound carries its elements' errors in proportion.", "The states at the Fermi level are averaged over about 0.1 eV.", "The formation energy is relative to fcc Sr (ferromagnetic in r²SCAN, unlike the real metal; the moments lower that metal by about 8 meV per Sr atom), fcc Au and grey Sn.", "Our list of phases has no other structure of this formula, so none was compared.", "r²SCAN puts grey tin, the reference for Sn, about 0.1 eV per atom too far below white tin, the metal (against the real difference in Mehl et al., arXiv:2010.07168). So a metal's formation energy can be about 0.1 eV too high for each Sn atom, as our fit to measured intermetallics also finds, with a wide scatter. That changes its energy above the hull only where elemental Sn is a competing phase."], "values": {"formation_energy_eV_per_atom": -0.191, "energy_above_hull_meV_per_atom": 15, "cohesive_energy_eV_per_atom": 3.4, "band_gap_eV": 0.0, "states_at_fermi_level_per_eV_per_atom": 0.35, "unenhanced_sommerfeld_coefficient_mJ_per_K2_per_mol_of_atoms": 0.83, "density_g_per_cm3": 8.52, "volume_Å3_per_atom": 26.37, "magnetic_order": "none", "formation_energy_with_spin_orbit_eV_per_atom": -0.206, "band_gap_with_spin_orbit_eV": 0.0, "states_at_fermi_level_with_spin_orbit_per_eV_per_atom": 0.36, "dimensions_of_bonding": 3, "is_polar": false, "nearest_neighbours_Å": {"Au–Sn": 2.75, "Sr–Sn": 3.69}, "neighbours": {"Sr": "12 Sn at 3.69 Å", "Au": "6 Sn at 2.75 Å [octahedron, angles 82 to 98°]", "Sn": "2 Au at 2.75 Å, 2 Sn at 2.90 and 2.98 Å and 1 Sr at 3.69 Å [4 more Sn at 3.63 Å]"}, "lowest_mixture_of_other_formulas": [{"formula": "Sn", "share_of_atoms": 0.412}, {"formula": "Au2Sn3", "space_group": "Pnma", "share_of_atoms": 0.294, "formation_energy_eV_per_atom": -0.115, "structure_is_from": "our own calculations"}, {"formula": "SrAu2Sn2", "space_group": "P4/nmm", "share_of_atoms": 0.294, "formation_energy_eV_per_atom": -0.585, "structure_is_from": "the Materials Project"}], "energy_above_that_mixture_meV_per_atom": 15}, "structure": {"cell": {"a": 9.643}, "sites": [["Sr", "2a", 0, 0, 0], ["Au", "8c", 0.25, 0.25, 0.25], ["Sn", "24g", 0, 0.1546, 0.3499]], "relaxed_in": "r²SCAN", "before_relaxation": {"source": "a calculated one from the Alexandria database", "space_group": "Im-3", "cell": {"a": 9.735}, "sites": [["Sr", "2a", 0, 0, 0], ["Au", "8c", 0.25, 0.25, 0.25], ["Sn", "24g", 0, 0.1546, 0.3493]]}}, "notes_on_the_results": {"notes": ["The relaxed crystal is itself among the listed phases, one from Alexandria.", "No moments survive from a start with parallel spins."]}, "run_times": {"relaxation_and_ground_state": ["The learned potential PET-MAD, first guess at the structure, which DFT may not use (17 atoms): 11 s on 4 vCPUs (AMD EPYC).", "Our DFT code, r²SCAN single point, 3 runs (17 atoms): from 9 s (5×5×5 k-mesh, light settings) to 40 s (6×6×6 k-mesh) on 4 vCPUs, summing to 73 s.", "Our DFT code, r²SCAN single point (17 atoms, 5×5×5 k-mesh, spin-polarised, light settings): 8 s on 16 vCPUs (AMD EPYC).", "Our DFT code, r²SCAN relaxation (17 atoms, 5×5×5 k-mesh, 4 steps): 11 s on 16 vCPUs (AMD EPYC).", "Our DFT code, r²SCAN single point with band energies (17 atoms, 5×5×5 k-mesh, bands at 35 k-points): 8 s on 16 vCPUs (AMD EPYC).", "Our DFT code, r²SCAN single point with density of states (17 atoms, 4×4×4 k-mesh, 8×8×8 k-mesh for the density of states): 11 s on 16 vCPUs (AMD EPYC).", "Our DFT code, r²SCAN+SOC single point with density of states (17 atoms, 4×4×4 k-mesh, 8×8×8 k-mesh for the density of states): 21 s on 16 vCPUs (AMD EPYC).", "Together these used 21 vCPU-minutes."]}}